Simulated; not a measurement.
{"formula": "V4CNS2", "space_group": "P-3m1", "property": "relaxed structure and formation energy", "method": {"name": "r²SCAN", "program": "dft", "known_error": "On magnetic metals in our tests, it missed measured formation enthalpies by 0.08 eV per atom and volumes by 2% on average. Its competing phases and elements may have used any of our builds. Put on one zero, their energies agreed within 0.13 meV per atom in nine of ten, but about one magnetic run in fifty ended in another state."}, "notes": ["A learned potential took the relaxation's first steps, and DFT finished it. No distortion of lower symmetry was looked for, except any that an order of spins or orbitals brings, so the crystal may be unstable against one.", "The hull is built from a list of measured and predicted phases of these elements, in the same method. Most of those were relaxed by a learned potential and then loosely by DFT, which in a few left the potential's cell as it was.", "In our tests the cohesive energies of 22 transition metals missed by 0.4 eV per atom on average, and a compound carries its elements' errors in proportion.", "The states at the Fermi level are averaged over about 0.1 eV.", "A label such as V1 counts that element's sites, in the structure's order.", "Our list of phases has no other structure of this formula, so none was compared.", "r²SCAN can give a metal moments that are too large, or that the real one lacks, and can choose the wrong order."], "values": {"formation_energy_eV_per_atom": -0.992, "energy_above_hull_meV_per_atom": 158, "cohesive_energy_eV_per_atom": 5.62, "band_gap_eV": 0.0, "states_at_fermi_level_per_eV_per_atom": 0.94, "unenhanced_sommerfeld_coefficient_mJ_per_K2_per_mol_of_atoms": 2.21, "density_g_per_cm3": 5.3, "volume_Å3_per_atom": 11.5, "magnetic_order": "antiferromagnetic", "kind_of_order_is_decided_in_this_method": true, "net_moment_μB_per_formula_unit": 0.0, "dimensions_of_bonding": 3, "is_polar": false, "nearest_neighbours_Å": {"V–C": 2.06, "V–N": 2.07, "V–S": 2.47}, "neighbours": {"V1": "3 C at 2.06 Å, 3 S at 2.47 Å and 9 V (3 at 2.67 and 6 at 3.15 Å) [VC₃S₃ octahedron, angles 79 to 100°]", "V2": "3 N at 2.07 Å, 3 S at 2.50 Å and 9 V (3 at 2.68 and 6 at 3.15 Å) [VN₃S₃ octahedron, angles 78 to 99°]", "C": "6 V at 2.06 Å", "N": "6 V at 2.07 Å", "S": "6 V (3 at 2.47 and 3 at 2.50 Å)"}, "lowest_mixture_of_other_formulas": [{"formula": "VS", "space_group": "P6_3/mmc", "share_of_atoms": 0.5, "formation_energy_eV_per_atom": -1.319, "structure_is_from": "the Materials Project"}, {"formula": "VN", "space_group": "P-6m2", "share_of_atoms": 0.25, "formation_energy_eV_per_atom": -1.355, "structure_is_from": "the Materials Project"}, {"formula": "V6C5", "space_group": "P3_112", "share_of_atoms": 0.229, "formation_energy_eV_per_atom": -0.662, "structure_is_from": "the Materials Project"}, {"formula": "C", "share_of_atoms": 0.021}], "energy_above_that_mixture_meV_per_atom": 158}, "structure": {"cell": {"a": 3.154, "c": 10.682}, "sites": [["V", "2d", "1/3", "2/3", 0.0911], ["V", "2d", "1/3", "2/3", 0.408], ["C", "1a", 0, 0, 0], ["N", "1b", 0, 0, 0.5], ["S", "2d", "1/3", "2/3", 0.753]], "relaxed_in": "r²SCAN", "before_relaxation": {"source": "a calculated one from the Open Quantum Materials Database", "space_group": "P-3m1", "cell": {"a": 3.102, "c": 10.73}, "sites": [["V", "2d", "1/3", "2/3", 0.0943], ["V", "2d", "1/3", "2/3", 0.4102], ["C", "1a", 0, 0, 0], ["N", "1b", 0, 0, 0.5], ["S", "2d", "1/3", "2/3", 0.7484]]}}, "notes_on_the_results": {"notes": ["Through its 3 C and 3 S, V1 shares a face with 1 V, edges with 9 V, and corners with 9 V (V–C/S–V 137 to 180°). Through its 3 N and 3 S, V2 shares a face with 1 V, edges with 9 V, and corners with 9 V (V–N/S–V 137 to 180°).", "The formation energy is relative to bcc V, graphite, N₂ molecules and orthorhombic S₈."]}, "run_times": {"relaxation_and_ground_state": ["The learned potential PET-OMat, first guess at the structure, which DFT may not use (8 atoms): 12 s on 4 vCPUs (AMD EPYC).", "r²SCAN single point, 11 runs (8 atoms): from 7 s (144 k-points, spin-polarised) to 35 s (588 k-points, spin-polarised, light settings) on 4 vCPUs (AMD EPYC), summing to 3.0 min.", "r²SCAN single point, 15 runs (spin-polarised): from 7 s (16 atoms, 294 k-points, light settings) to 17 s (16 atoms, 392 k-points, light settings) on 16 vCPUs, summing to 3.1 min.", "r²SCAN relaxation, 7 runs (spin-polarised): from 13 s (8 atoms, 576 k-points, 6 steps) to 65 s (16 atoms, 216 k-points, 14 steps) on 16 vCPUs (AMD EPYC), summing to 2.5 min.", "r²SCAN single point with band energies (16 atoms, 576 k-points, bands at 145 k-points, spin-polarised): 25 s on 16 vCPUs (AMD EPYC).", "Together these used 1.8 vCPU-hours."]}}